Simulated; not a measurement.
{"formula": "K2CuGa3Se6", "space_group": "C2/c", "property": "the gap and the moments in a hybrid functional", "method": {"name": "a hybrid functional, starting from the crystal as relaxed in r²SCAN+rVV10", "program": "dft", "settings": {"hybrid": "r2SCANh"}, "run_in": "r²SCANh", "as_run": ["The DFT code calculated the crystal as relaxed in r²SCAN+rVV10, with no atom moved, in r²SCANh, which has 10% exact exchange at every range, with the rest of exchange and correlation from r²SCAN."], "in_general": "Bands and any moments are made self-consistent in the hybrid from the ground state's magnetic order, with atoms held and without spin–orbit coupling. The less a crystal screens, the more exact exchange it needs. In our tests against 125 nonmagnetic solids' measured gaps, HSE06 was mostly nearer where PBE0 gave under 5 eV, which averaged 0.5 too wide. PBE0 was nearer above. Beyond 6.5 eV both fell short. The DFT code gives the levels and the moments, and our own scripts find the band edges among them."}, "notes": ["The DFT code calculated the crystal as relaxed in r²SCAN+rVV10, with no atom moved, in r²SCANh, which has 10% exact exchange at every range, with the rest of exchange and correlation from r²SCAN."], "structure": {"cell": {"a": 10.986, "b": 11.01, "c": 20.649, "beta": 97.7}, "sites": [["K", "8f", 0.0861, 0.1924, 0.0811], ["K", "8f", 0.1706, 0.4331, 0.4187], ["Cu", "8f", 0.2505, 0.3129, 0.2501], ["Ga", "4e", 0, 0.0576, 0.25], ["Ga", "4e", 0, 0.5679, 0.25], ["Ga", "8f", 0.0336, 0.1874, 0.8817], ["Ga", "8f", 0.2173, 0.437, 0.6192], ["Se", "8f", 0.0867, 0.3003, 0.5484], ["Se", "8f", 0.1008, 0.4336, 0.1814], ["Se", "8f", 0.114, 0.0569, 0.6798], ["Se", "8f", 0.1349, 0.1922, 0.3186], ["Se", "8f", 0.1497, 0.3177, 0.82], ["Se", "8f", 0.1887, 0.0741, 0.9518]], "relaxed_in": "r²SCAN+rVV10", "starting_structure": "a measured one from the Crystallography Open Database"}, "values": {"band_gap_by_r²SCANh_in_eV": 2.34}, "notes_on_the_results": {"notes": ["Band gap (r²SCANh): 2.34 eV, direct, at Γ. r²SCAN+rVV10's own gap is 1.66 eV, and direct."]}, "run_times": {"this_calculation": ["r²SCANh single point with band energies (48 atoms, 9 k-points, bands at 1 k-point): 2.3 min on 32 vCPUs (AMD EPYC)."]}}